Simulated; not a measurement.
{"formula": "Y4MnZn", "space_group": "P-1", "property": "orbital make-up of the electronic states", "method": {"name": "r²SCAN, with Löwdin's projections of the states", "program": "our DFT code", "known_error": "In our tests on 61 crystals, our DFT code and VASP agreed within 0.05 eV on a centre and 1 point on a share nine times in ten, but another choice of orbitals often changes a share by 10 to 60% of itself, and typically moves a centre by 0.1 eV, or by 0.3 for an early metal's d and 0.7 for a metal's p."}, "notes": ["Our DFT code projects the states on free atoms' orbitals, made orthogonal by Löwdin's method, and our own script averages over energy, so counts and shares are approximate.", "A shell's centre is the mean energy of the middle 80% of its filled states, over all its element's atoms, and its marks are the means around their 10% and 90% points. Its count includes its share of the bonds, so a formally empty shell has one too.", "In our tests against measurement (in arXiv:1505.05245 and arXiv:2007.11150), r²SCAN put the d states of Zn and Cd 1.6 to 3.2 eV too high.", "Energies are from the Fermi level, and states are counted down to −12 eV, or −17 for Y 4d and Zn 3d. A shell may have gaps between its marks, so its centre is a mean and needn't be a level. Weight in a distant band can pull a mark far out, and the centre too.", "Densities of states are of both spins, and are converged to about 5%, except beside narrow peaks and in dips. Those at the Fermi level are averaged over about 0.1 eV, so beside a steep edge they take in its tail.", "The rest of the states lies in shells that aren't named, such as most elements' outer s, or in no orbital, as between the atoms. Most metals' empty p shells aren't projected on, so their neighbours' counts and shares take in part of that weight.", "The d shell of Y is wide enough to take in part of the neighbours' states, so its weight in the filled states and at the Fermi level can be too high.", "The remaining notes are on the crystal's structure and ground state.", "The crystal's structure is within 0.1 Å of space group C2/m.", "r²SCAN can give a metal moments that are too large, or that the real one lacks, and can choose the wrong order."], "structure": {"cell": {"a": 5.381, "b": 8.091, "c": 8.574, "alpha": 114.01, "beta": 108.02, "gamma": 90.14}, "sites": [["Y", "2i", 0.0523, 0.2302, 0.1089], ["Y", "2i", 0.1728, 0.7508, 0.3505], ["Y", "2i", 0.3278, 0.5345, 0.6523], ["Y", "2i", 0.4029, 0.0675, 0.8027], ["Mn", "2i", 0.2573, 0.5007, 0.9998], ["Zn", "2i", 0.2088, 0.1361, 0.4145]], "relaxed_in": "r²SCAN", "starting_structure": "a guess, made by putting other elements into a known structure and scaling its cell"}, "values": {"filled_shells": {"Y 4d": {"electrons_per_atom": 2.2, "centre_eV": -1.19, "lower_mark_eV": -3.3, "upper_mark_eV": -0.2}, "Mn 3d": {"electrons_per_atom": 5.5, "centre_eV": -3.09, "lower_mark_eV": -3.8, "upper_mark_eV": -1.1}, "Zn 3d": {"electrons_per_atom": 9.9, "centre_eV": -7.11, "lower_mark_eV": -7.2, "upper_mark_eV": -7.0}}, "states_at_the_fermi_level_per_eV_per_atom": 0.79, "mean_states_per_eV_per_atom_in_ranges_from_the_fermi_level": {"−1.5 to 0 eV": 0.95, "−0.3 to 0 eV": 0.86, "0 to 0.3 eV": 0.84, "0 to 1.5 eV": 1.15}, "shares_at_the_fermi_level_percent": {"Y 4d": 69, "Mn 3d": 11, "the rest": 20}, "states_at_the_fermi_level_per_eV_per_atom_of_its_element": {"Y 4d": 0.81, "Mn 3d": 0.53, "Zn 3d": 0.009}}, "ground_state": {"method": "r²SCAN", "program": "our DFT code", "energy_above_hull_meV_per_atom": 87, "magnetic_order": "antiferromagnetic"}, "notes_on_the_results": {"notes": ["Within 1.5 eV of the Fermi level the density of states, per eV and atom and averaged over about 0.1 eV, is highest (1.38) at +1.05 eV. Within 1.5 eV of the Fermi level it is lowest (0.63) at −1.25 eV.", "The remaining notes are on the crystal's structure and ground state.", "The crystal's relaxation began in space group C2/c with 12 atoms in the primitive cell, and didn't keep that symmetry."]}, "run_times": {"this_property": ["Our DFT code, r²SCAN single point with density of states (24 atoms, 100 k-points, 567-point k-mesh for the density of states, spin-polarised): 6.5 min on 16 vCPUs (AMD EPYC)."]}}